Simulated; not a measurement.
{"formula": "PaIrAl", "space_group": "P-62m", "property": "optical response and colour of a metal", "method": {"name": "r²SCAN", "program": "dft", "known_error": "In our tests on 21 metals, its reflectance near 633 nm missed the measured one by 4 percentage points in the median, but by 19 to 28 in copper, TiN and AuAl₂, and in an earlier test by 38 in VN."}, "notes": ["The spectrum is that of independent particles, without local fields or spin–orbit coupling. The free electrons' damping isn't calculated, but taken as 0.1 eV. The transitions between bands are smeared by 0.1 eV, and their lifetimes, which would smooth peaks and dips, are left out.", "A reflectance is a flat surface's at normal incidence, and the colour is that of its mirror reflection in daylight. They and ε are means over polarisations. The film is free-standing and has that mean ε, and the sunlight is AM1.5G. The sphere is far smaller than the wavelength, and a value for a range is a mean over photon energy. The dip is the lowest clear local minimum from 390 to 750 nm, and its place is only rough.", "Correlation, which makes the electrons of a narrow f band heavier, is left out, so the real plasma energies are probably lower. r²SCAN misplaces the f levels of Pa, so the transitions from or to them are unreliable.", "The lowest plasmon is taken as the first energy at which ε₁ rises through zero with an ε₂ under 2, or under 5 if that zero is sharp. The strongest peak of energy loss can lie far higher. Over 8 eV ε₁ often grazes zero, so the plasmon can be many eV wide, and another zero could have counted. Its energy hasn't been tested against measurement.", "The remaining notes are on the crystal's structure and ground state.", "Few compounds of Pa have been made, so a missing competing phase is likelier than usual.", "DFT can miss strong correlation in the 5f bands of protactinium, so the real states at the Fermi level may be quite different."], "values": {"unscreened_plasma_energy_of_free_electrons_eV": 2.34, "least_unscreened_plasma_energy_over_polarisations_eV": 1.92, "polarisation_of_plasmon_and_onset": "along c", "lowest_plasmon_eV": 16.5, "interband_onset_eV": null, "reflectance_percent": {"450 nm": 45, "550 nm": 48, "633 nm": 52, "650 nm": 52}, "permittivity_at_633_nm": {"ε1": 7.6, "ε2": 23}, "dip_in_reflectance": {"wavelength_nm": 420, "reflectance_percent": 44}, "interband_ε2": {"0.5 eV": 53, "0.75 eV": 42, "1 eV": 30, "1.25 eV": 31, "1.5 eV": 25, "2 eV": 23, "3 eV": 16, "5 eV": 12}, "colour_CIELAB": {"L*": 76, "a*": 1, "b*": 4, "C*": 4}, "sunlight_absorbed_by_an_opaque_piece_percent": 47, "daylight_through_a_10_nm_film_percent": 23, "width_of_hyperbolic_range_eV": 0.0, "absorption_of_a_small_sphere_in_water_um2_per_um3": {"400 to 700 nm": 11, "700 to 1350 nm": 4.5}, "mean_interband_ε2_from_800_to_2500_nm": 35}, "structure": {"cell": {"a": 7.029, "c": 4.045}, "sites": [["Pa", "3f", 0.4194, 0, 0], ["Ir", "1a", 0, 0, 0], ["Ir", "2d", "1/3", "2/3", 0.5], ["Al", "3g", 0.7647, 0, 0.5]], "relaxed_in": "r²SCAN", "starting_structure": "a calculated one from the Alexandria database"}, "ground_state": {"method": "r²SCAN", "program": "dft", "energy_above_hull_meV_per_atom": 0, "magnetic_order": "none"}, "notes_on_the_results": {"notes": ["The free electrons' plasma energy is 2.34 eV (1.9 across c and 3.0 along c). The plasmon is given for light polarised along c, where the crystal conducts best. That polarisation's ε₁ first rises through zero at 0.39 eV, but with an ε₂ of 57 that is too damped to count as a plasmon. The lowest zero that is sharp, or has little loss, is the plasmon at 16.50 eV.", "Up to 8 eV, the mean ε₂ of the transitions between bands has local peaks of 20 at 3.6 eV and 11 at 6.1 eV. For light polarised along c, the ε₂ of the transitions between bands is already over 1 at 0.3 eV, the lowest energy that is looked at, so no onset is given. A clear window, in which it stays under 1 just above the plasmon, is looked for only where the plasmon lies under 5 eV.", "At 633 nm, depending on the polarisation, it reflects 53% across c and 50% along c, a contrast of 4 points by the unrounded values.", "The absorption of a small sphere of it in water has no strong, clear peak between 0.5 and 5 eV, but rises to 47 μm² per μm³ by 5 eV. The sphere's plasmon needs ε₁ near −3.5 and a small ε₂.", "From 3.73 eV to 4.48 eV, ε₁ is negative for one polarisation and positive for another, and that is the widest of several such stretches. But to count as hyperbolic it has to be larger in size than ε₂ in both, and no such range is 0.05 eV wide. Within that stretch it comes nearest at 4.13 eV, where ε is −1.4 + 17i across c and 1.6 + 18i along c."]}, "run_times": {"this_property": ["r²SCAN single point with independent-particle optics (9 atoms, 396 k-points, 153 bands, k·p interpolation between the k-points): 3.2 min on 4 vCPUs (Intel Xeon)."]}}